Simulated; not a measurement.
{"formula": "ZrP2S6", "space_group": "P4_2/m", "property": "band gap's change with temperature", "method": {"name": "the non-adiabatic theory of Allen, Heine and Cardona, with r²SCAN's electrons and harmonic phonons from displaced atoms in a supercell, and a learned potential's thermal expansion", "program": "VASP 6.6.1, with our DFT code for the Born charges, the electronic permittivity and the expansion's effect on the gap; UPET 0.3.1 for the learned potentials; phonopy 4.13.0 to test the phonons; and our own scripts for the force constants, the longest polar waves, Fröhlich's estimate and the expansion", "known_error": "In our tests on tetrahedral group IV, III–V and II–VI semiconductors, 12 slopes near 300 K were typically 12% off measurement, mostly too gentle, and 15 zero-point shifts 40% off (most against the values in Miglio et al., arXiv:2011.12765), mostly too large in size, but other crystals may err far more: in LiH the method missed nearly all of the gap's measured fall from 0 to 300 K."}, "notes": ["Each shift, and each change of the cell, is from the static crystal, whose atoms are at rest. A band edge's shift is positive upward in energy. The edges' wave vectors are the ground state's, and a real or warm crystal may order its valleys otherwise. Excitons, spin–orbit coupling and the phonons' anharmonicity are left out.", "The thermal expansion is by the quasi-harmonic approximation to first order, in the learned potential PET-OMAD, on a structure that the potential relaxed and DFT didn't. Its strains are put on the cell that is given, and DFT gives their effect on the gap.", "Such potentials' expansions are typically 10 to 20% off measurement, and sometimes far more, and they often err on which axis expands more.", "The phonons were calculated in one supercell, of 72 atoms and with one wave vector for its electrons, and interpolated to a mesh of 12×12×8, with a correction for longer polar waves.", "A broadening of the levels by 20 meV leaves the polar phonons' part of the slope unsure by about 20%, and usually too steep.", "Fröhlich's binding, αħω, is what the field of the polar phonons alone would give a carrier at its band edge, and is only for comparison. Its mass is the square of the mean of √m over directions and over the edge's bands, a polar phonon's energy from the edge.", "The gap at 300 K is the ground state's gap plus the shift, so it has that gap's error.", "The remaining notes are on the crystal's structure and ground state.", "The gap in r²SCAN is typically 20 to 30% too narrow, by our tests."], "values": {"slope_at_300_K_meV_per_K": -0.44, "zero_point_shift_meV": -140, "shift_at_300_K_meV": -219, "change_from_0_to_300_K_meV": -79, "band_gap_at_300_K_in_r²SCAN_eV": 1.68, "by_vibrations_at_a_fixed_lattice": {"slope_at_300_K_meV_per_K": -0.43, "zero_point_shift_meV": -139, "shift_at_300_K_meV": -216}, "by_thermal_expansion": {"slope_at_300_K_meV_per_K": -0.01, "zero_point_shift_meV": -2, "shift_at_300_K_meV": -3}, "valence_edge_at_a_fixed_lattice": {"at": "Γ", "slope_at_300_K_meV_per_K": 0.26, "zero_point_shift_meV": 74, "shift_at_300_K_meV": 123}, "conduction_edge_at_a_fixed_lattice": {"at": "M", "slope_at_300_K_meV_per_K": -0.17, "zero_point_shift_meV": -65, "shift_at_300_K_meV": -93}, "frohlich_coupling": {"hole": 1.3, "electron": 1.1}, "frohlich_binding_meV": {"hole": 50, "electron": 41}, "frohlich_mass_m_e": {"hole": 1.2, "electron": 0.84}, "mean_electronic_permittivity": 5.6, "mean_static_permittivity": 8.8, "mean_polar_phonon_meV": 37, "mean_phonon_meV": 34, "rms_displacement_along_one_axis_pm": {"P": {"0 K": 4.8, "300 K": 11.2}, "S": {"0 K": 5.8, "300 K": 13.3}, "Zr": {"0 K": 4.2, "300 K": 11.2}}, "volume_change_in_a_learned_potential_percent": {"0 K": 0.59, "300 K": 1.38}, "axes_change_at_300_K_in_a_learned_potential_percent": {"a": 0.49, "c": 0.4}}, "structure": {"cell": {"a": 6.8, "c": 9.548}, "sites": [["Zr", "2e", 0, 0, 0.25], ["P", "4j", 0.0554, 0.3431, 0], ["S", "4j", 0.1807, 0.8405, 0], ["S", "8k", 0.207, 0.3066, 0.1791]], "relaxed_in": "r²SCAN", "starting_structure": "a calculated one from the Materials Project"}, "ground_state": {"method": "r²SCAN", "program": "our DFT code", "energy_above_hull_meV_per_atom": 0, "band_gap_eV": 1.9, "magnetic_order": "none"}, "notes_on_the_results": {"notes": ["A second learned potential, PET-MAD, gives its own expansion, likewise of a structure that it relaxed, which moves the gap by −2 meV at 0 K and 0 meV at 300 K, with a slope of +0.002 meV/K.", "Halving that mesh moves the shifts at 0 and 300 K by 12 and 2 meV, and the slope by 0.05 meV/K.", "In VASP's runs for the vibrations, the gap between the wave vectors of the ground state's edges is 1.92 eV before any shift."]}, "run_times": {"this_property": ["Our DFT code, r²SCAN single point (18 atoms, 36 k-points): 9 s on 4 vCPUs (AMD EPYC).", "Our DFT code, r²SCAN DFPT permittivity and Born charges with their ground state (18 atoms, 36 k-points, further k-points of its own for the field's response): 35 s on 16 vCPUs (AMD EPYC).", "The learned potential PET-OMAD, relaxation, and quasi-harmonic phonons in supercells (18-atom unit cell): 2.0 min on 4 vCPUs (Intel Xeon).", "Our DFT code, r²SCAN single point, 7 runs (18 atoms, 96 k-points): 13 to 15 s each on 4 vCPUs (AMD EPYC), summing to 1.7 min.", "Our DFT code, r²SCAN single point with band energies, 7 runs (18 atoms, 36 k-points): from 7 s (bands at 23 k-points) to 15 s (bands at 45 k-points) on 16 vCPUs, summing to 69 s.", "Our DFT code, r²SCAN single point with band energies, 2 runs (18 atoms, 36 k-points, bands at 10 k-points): 11 s each on 4 vCPUs (AMD EPYC).", "The learned potential PET-MAD, relaxation, and quasi-harmonic phonons in supercells (18-atom unit cell): 3.6 min on 4 vCPUs (AMD EPYC)."]}}